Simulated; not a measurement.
{"formula": "Cs3NbF6", "space_group": "P-1", "property": "Bader charges", "method": {"name": "r²SCAN, with Bader's analysis of the density", "program": "our DFT code", "known_error": "In our tests on over 100 crystals, our DFT code's and VASP's mean charges of an element differed by 0.01 e in the median, and by about 0.3 e at most, in perchlorates, where our DFT code's match a calculation with all the electrons."}, "notes": ["A Bader charge is not an oxidation state: in a salt it's usually smaller, and in an alloy it also counts how the atoms share the space.", "Our own script averages the atoms' charges, and gives any maximum of the density on a bond between two like atoms of a non-metal or metalloid to those atoms.", "The remaining notes are on the crystal's structure and ground state.", "r²SCAN can choose the wrong magnetic order, or give one to a crystal that really has none."], "caution": "The crystal's structure or ground state is in some doubt; see the notes after the results.", "structure": {"cell": {"a": 6.54, "b": 6.889, "c": 6.923, "alpha": 62.27, "beta": 61.72, "gamma": 58.48}, "sites": [["Cs", "1a", 0, 0, 0], ["Cs", "2i", 0.2335, 0.2613, 0.2666], ["Nb", "1h", 0.5, 0.5, 0.5], ["F", "2i", 0.2359, 0.7953, 0.3479], ["F", "2i", 0.3223, 0.6125, 0.7898], ["F", "2i", 0.305, 0.2674, 0.6618]], "relaxed_in": "r²SCAN", "starting_structure": "a calculated one from the Open Quantum Materials Database"}, "values": {"mean_charges_e": {"Cs": 0.92, "Nb": 2.19, "F": -0.82}, "mean_basin_volumes_Å3": {"Cs": 36.1, "Nb": 13.0, "F": 17.1}}, "ground_state": {"method": "r²SCAN", "program": "our DFT code", "energy_above_hull_meV_per_atom": 40, "magnetic_order": "ferromagnetic", "kind_of_order_is_decided_in_this_method": false}, "notes_on_the_results": {"notes": ["The remaining notes are on the crystal's structure and ground state.", "The magnetic order is undecided, since the lowest states are too close to rank with confidence.", "Without a U, the gap in r²SCAN of a compound with moments on an open d shell can be several times too narrow."]}, "run_times": {"this_property": ["Our DFT code, r²SCAN single point with Bader charges (10 atoms, 180 k-points, spin-polarised): 22 s on 16 vCPUs (Intel Xeon)."]}}